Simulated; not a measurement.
{"film": "amorphous In–Ga–Sn oxide (In:Ga:Sn = 1:1:1)", "defect": "one added H", "series": "Added H atoms in amorphous In–Ga–Sn oxide (In:Ga:Sn = 1:1:1), from site to site", "method": "Plane-wave PAW DFT in our DFT code, at the one k-point (¼, ¼, ¼) and at the film's own fixed lattice. r²SCAN found the structures, with the middle of a smooth cutoff at 330 eV in the searches and then at 540 eV. HSE06, DD-PBE0 and HISS are single points at those structures, at 510 eV. DD-PBE0 has 1/ε∞ = 0.269 of exact exchange, by the film's calculated ε∞, and HISS is a double range-separated hybrid. An even number of electrons was relaxed without spin, and then tested for a lower magnetic state in r²SCAN, but in the hybrids only at saddles with a narrow gap. \"HSE06, relaxed\" is no single point, but has each structure converged again in HSE06. At each charge DFT relaxed starting structures about the site, and for a full shell that stayed there a learned potential proposed more. The lowest form at the site was taken, which needn't be the lowest in the cell. Where hops were searched, it then settled, step by step, into any lower minimum that it reaches with its electrons kept, either over less than 0.2 eV or, if that minimum is no hop away, by a way no higher than its lowest hop. Values are for the settled form unless they say otherwise. H was searched throughout one sphere, of radius 3.5 Å about an O, so its forms lie at different places. At +1 it's a hydroxyl. At −1 it was searched as H⁻ on metal, and separately as a hydroxyl beside two electrons that metals trap within 4.2 Å of the H, and a level takes the lower of those in each method unless it says otherwise. That second search mostly began by drawing two metals together as the O between them made way, or by making room for a lone pair on any Sn, Sb or Ge. It had no learned potential, hops or settling, so how fast its form arises is unknown, and charge 0 wasn't started from it. A formation energy has the Fermi level at the conduction edge, counts O from ½O₂ and H from ½H₂ at rest, and has Kumagai and Oba's correction for a charge's images. A level (q/q′) is the Fermi level at which those charges tie. Levels are counted from the same method's conduction edge in the perfect cell, with its atoms at rest, so a negative one is in the gap and a positive one in the band. That edge is at Γ, from a 2×2×2 mesh. Electrons that spread over more than a quarter of the atoms are the band's, and give no value. Atoms' shares and charges, lengths and harmonic wavenumbers are r²SCAN's. A free energy adds the ideal gas and three modes for each atom that comes or goes, and no other change in the film's vibrations or edges. To see whether the glass itself had relaxed, each full shell's form was undone, with any missing O put back in the best of up to 25 holes. A form one hop away wasn't, and may include such a gain. It's the end of one of the lowest few hops, and others may end lower. A metal counts as bonded to O and to H within 2.65 and 2.45 Å for In, 2.35 and 2.2 Å for Ga and 2.6 and 2.35 Å for Sn. A bond to O is broken or made if it passes that by 0.15 Å on both sides. Coordinates are in Å from the O, the vacant site, the H or the middle of two H.", "film's_making": "The film is modelled by 6 cubic and periodic cells of 152 atoms, with no surface and no hydrogen of their own. They're fully oxidised (In at +3, Ga at +3, Sn at +4), so no cation dopes them, and they have no carriers. A learned potential cooled each from a melt, at 30 K/ps from 1,900 to 700 K, at no pressure. Its cations began mixed at random, and cells so small can't show whether they would separate. r²SCAN relaxed the cells to zero pressure, though a cube keeps a shear stress, mostly of 1 to 2 GPa, and aged them: it put a vacancy (neutral, and +2) or a proton at each O, or a hydride beside each metal atom, relaxed, undid that and relaxed again, and kept forms that were over 0.04 eV lower with no O–O or metal–metal bond. A wider search can still find lower ones. A sputtered or ALD film isn't made so, and its structure may differ.", "known_errors": "A random sample of defects was repeated, across some tens of amorphous oxides of In or Sn with various other cations. At the same structures, 34 r²SCAN levels differed in VASP by 0.03 eV, and 70 formation energies by 0.05 (root mean squares; 2 and 4% of the gap). From each method's conduction edge, 136 levels lay on average 0.53 eV higher in r²SCAN than in the RPA with G₀W₀'s edge, and 0.38 higher in HSE06 (20 and 14% of G₀W₀'s gap). DD-PBE0's and HISS's differed from the RPA's by 2 and 4% of it (root mean squares), though their gaps are 19 and 23% wider. None of those was a one-electron level, or that of a hydroxyl's own search. At 16 sites in ten oxides with other cations than In, Ga and Zn, about 50% more starts were added to r²SCAN's search for a hydroxyl at −1. Fourteen kept their energy within 0.05 eV. One came out 0.09 eV higher, and one 0.74 lower, which lowers its level by about a third of r²SCAN's gap. The following tests are of the same methods in amorphous In–Ga–Zn oxides. At 34 sites r²SCAN's search was repeated with twice the effort and another seed. Of their 60 forms, 49 kept their energy within 0.05 eV. Seven came out lower, by up to 0.4 eV (about 30% of r²SCAN's gap), and four higher, by up to 0.75. Forms in five compositions were relaxed again in cells eight times as large, in r²SCAN at the lower cutoff and with no new search. Some bare vacancies then gave their electrons to the band, and fell by 0.4 to 1.5 eV (30% of r²SCAN's gap or more), so the small cell can hold forms that a film wouldn't. They were all three neutral ones whose filled level lay within 0.3 eV of the conduction edge, three of 13 from there to 0.7, and seven of nine at +1 within 0.6, but none of 13 deeper forms. With electrons kept at the defect, 39 levels moved by 0.05 eV (root mean square; 4% of that gap), and 81 formation energies by 0.06, but 20 others, in which more than five atoms move over 0.5 Å, by 0.18 (15%). Those tests were made before the hydroxyl was searched at −1. With about twice the starts its energy stayed within 0.05 eV at 17 of 24 sites, fell at six, by up to 0.3 eV (about 25% of r²SCAN's gap), and rose at one, by 0.4. A site then also starts from the whole cell's other minima, which lowered about one in eight, by a median of 0.3 eV and up to 1.2. Others may be missed by as much. In cells eight times as large, 20 forms with two electrons trapped beside one H were relaxed again too. Five of the nine whose filled level lay over r²SCAN's conduction edge or within 0.3 eV of it gave them to the band, but none of 11 deeper ones. With their electrons kept, their levels moved by 0.05 eV (root mean square; 3% of r²SCAN's gap). With the hydroxyl, 13 r²SCAN levels differed in VASP by 0.02 eV (2% of the gap), and 11 lay on average 0.57 eV over the RPA's, HSE06's 0.36 over, DD-PBE0's 0.04 under and HISS's 0.06 over (19, 12, 1 and 2% of G₀W₀'s gap). The correction for images puts its whole charge at the H, which by a model of two point charges lowers its level by about 0.02 eV.", "lab_check": "Nothing that this method gives for defects in this film has been checked against measurements. Against six measured amorphous oxides with Sn or Mg, HSE06's gaps were on average 31% too narrow, and HISS's and DD-PBE0's 12 and 15% off (root mean squares). What follows is of the same method in oxides of In, Ga and Zn alone. We found no measured thermodynamic level or formation energy of this defect in an amorphous film, so those and their trends with composition are unchecked. r²SCAN and HSE06 make H a shallow donor in crystalline ZnO, In₂O₃ and β-Ga₂O₃, as H or muonium is observed to be, while DD-PBE0 and HISS put its (+1/−1) level 0.3 eV under β-Ga₂O₃'s conduction edge. In dense amorphous InGaZnO₄ each method makes the lowest H⁺ stabler than the lowest H⁻ up to the conduction edge, in all eight cells, and in HSE06 no neutral atom was stable at any of 58 sites, as measured carriers and muons imply. A hydroxyl beside two trapped electrons, which was searched after that check, is stabler than the cell's lowest H⁺ at the edge in one of them in DD-PBE0 and HISS, and in none in r²SCAN or HSE06. With no bar set, H⁻'s filled level there (at the 50 or so sites where it stood out from the valence band) was on average 27% shallower in HSE06 than a measured state that grows with H but may be OH's, and 3 to 6% deeper in HISS and DD-PBE0. Five of hydrogen's harmonic wavenumbers in crystalline ZnO and In₂O₃ were 5.3% from measured ones in r²SCAN (root mean square, with the stretches' anharmonicity taken out), which just misses our bar of 5%. HSE06's gap of amorphous InGaZnO₄ is 21% under measured ones, and DD-PBE0's and HISS's are 8 to 9% over.", "cell": {"atoms": "In19 Ga19 Sn19 O95", "side_Å": 12.46, "film's_density_g/cm³": 6.24}, "site": "cell 1, site 131, an O that was chosen at random, apart from its cell's others", "cell's_gap_eV": {"r²SCAN": 1.61}, "calculated_static_permittivity_in_the_correction": 13.7, "charges": [{"charge": "+1", "starting_structures": "61, of which 8 went to another place or bonding", "hydrogen_is": "a hydroxyl", "hydrogen": [{"nearest_O_Å": 0.983, "next_O_Å": 1.75, "between_those_O_Å": 2.67, "nearest_O's_metals": "Ga at 1.91 Å (5 O), In at 2.16 Å (5 O)", "Bader_charge_e": 0.61}], "from_the_chosen_site_Å": 3.44, "film's_change": {"furthest_move": "O by 0.71 Å", "move_over_0.5_Å": "1 O", "bonds_broken": "1 Ga–O and 1 Sn–O"}, "atoms_within_3.5_Å_xyz": "H 0.00 0.00 0.00; O 0.34 -0.29 0.88; O -1.04 -0.09 -1.40; Ga 1.93 -1.29 0.53; O 1.88 -0.78 -1.35; Ga 0.34 -0.92 -2.37; In -0.63 0.85 2.43; In -2.44 -1.15 -0.30; O -1.91 1.78 1.10; O 2.17 1.94 -0.20; O -1.09 -2.70 0.38; O -2.72 -0.99 1.79; In -2.29 1.67 -1.97", "H's_wavenumbers_cm⁻¹": [3343, 1230, 750], "formation_energy_eV": {"r²SCAN": -1.26}, "of_which_the_images'_correction_in_r²SCAN_eV": 0.09, "to_add_for_a_free_energy_eV": {"for its H, against 0.05 bar of H₂": {"100 °C": 0.45, "250 °C": 0.57}}}, {"charge": "0", "searched_without": "any start from the hydroxyl beside trapped electrons, which with one electron may be a form too, and the lowest", "starting_structures": "2, of which 2 gave electrons to the conduction band", "no_form": "r²SCAN found none here, and the hybrids weren't tried."}, {"charge": "−1", "searched_as": "H⁻ on metal", "starting_structures": "45, of which 5 went to another place or bonding and 16 gave electrons to the conduction band", "hydrogen_is": "H on metal", "hydrogen": [{"nearest_O_Å": 2.384, "its_metals": "Sn at 1.84 Å (4 O), Ga at 1.93 Å (4 O)", "Bader_charge_e": -0.44}], "from_the_chosen_site_Å": 2.45, "film's_change": {"furthest_move": "O by 0.57 Å", "move_over_0.5_Å": "1 O", "bonds_broken": "1 Ga–O", "bonds_made": "1 In–O"}, "atoms_within_3.5_Å_xyz": "H 0.00 0.00 0.00; Sn 1.83 -0.11 0.14; Ga -1.80 0.65 -0.24; O -1.98 -0.96 0.91; O 1.57 1.89 -0.15; O -1.41 0.16 -2.05; O 0.52 1.15 2.29; O 1.57 -1.39 1.69; O 1.86 -1.40 -1.38; O -1.23 2.42 0.18; Ga 0.42 2.56 1.08; O -0.15 -3.09 0.02; In -1.11 -0.08 2.92; Ga -1.95 -2.64 0.11; Ga -0.10 0.72 -3.26; O 1.76 0.87 -2.78", "H's_wavenumbers_cm⁻¹": [1506, 867, 778], "highest_filled_Kohn–Sham_level_with_over_8%_on_H,_where_near_or_over_the_valence_edge_eV": {"r²SCAN": -1.31}, "formation_energy_eV": {"r²SCAN": 1.3}, "of_which_the_images'_correction_in_r²SCAN_eV": 0.11, "a_lower_form_one_hop_away": {"hop": "from H on metal to a hydroxyl", "barrier_in_r²SCAN_eV": 1.03, "formation_energy_eV": {"r²SCAN": 0.11}}, "to_add_for_a_free_energy_eV": {"for its H, against 0.05 bar of H₂": {"100 °C": 0.31, "250 °C": 0.43}}}, {"charge": "−1", "searched_as": "a hydroxyl beside two trapped electrons", "starting_structures": "125, of which 17 went to another place or bonding, 53 gave electrons to the conduction band and 3 trapped their charge elsewhere in the film", "hydrogen_is": "a hydroxyl", "hydrogen": [{"nearest_O_Å": 0.97, "next_O_Å": 2.51, "between_those_O_Å": 3.25, "nearest_O's_metals": "Ga at 1.92 Å (5 O), In at 2.22 Å (5 O)", "Bader_charge_e": 0.59}], "trapped_electrons": {"of_the_highest_filled_level": "Sn with 3 O has 31% (and gains 0.91 e)"}, "from_the_chosen_site_Å": 1.19, "film's_change": {"furthest_move": "O by 0.96 Å", "move_over_0.5_Å": "1 O and 1 Ga", "bonds_broken": "1 Ga–O and 1 Sn–O", "bonds_made": "1 In–O and 1 Ga–O"}, "H's_wavenumbers_cm⁻¹": [3692, 994, 535], "trapped_electrons'_Kohn–Sham_level_eV": {"r²SCAN": -0.1}, "formation_energy_eV": {"r²SCAN": 0.11}, "of_which_the_images'_correction_in_r²SCAN_eV": 0.08, "to_add_for_a_free_energy_eV": {"for its H, against 0.05 bar of H₂": {"100 °C": 0.44}}, "relaxed_at_+1,_in_r²SCAN_at_the_lower_cutoff": {"over_the_form_given_at_+1_eV": 0.41, "film's_furthest_atom_from_its_first_place_Å": 0.73}}], "level_(+1/−1)_from_the_conduction_edge_eV": {"r²SCAN": 0.69}, "that_level_with_each_form_at_−1_eV": {"searched as H⁻ on metal": {"r²SCAN": 1.28}, "searched as a hydroxyl beside two trapped electrons": {"r²SCAN": 0.69}}, "that_level_with_the_lower_forms_one_hop_away_eV": {"r²SCAN": 0.69}, "stable_charge_at_the_conduction_edge,_before_any_hop": {"r²SCAN": "+1"}, "those_methods_agree_on_it": true, "notes": ["HSE06's relaxation of the perfect film moved an atom by 0.5 Å, so its formation energies may include a change of the film's own.", "In the second form at −1, in r²SCAN, the highest filled level lies over the conduction edge or within 0.3 eV of it, so in a larger cell the band may take its electrons."], "note_on_the_runs": "A run of rough relaxations has up to four, with the time of all and the steps of the longest.", "run_times": ["rough r²SCAN relaxations of a search, in our DFT code, 67 runs (152 to 153 atoms): 56 to 1,461 s each on 4 vCPUs (AMD EPYC, AMD EPYC 9755, Intel Xeon).", "relaxations with a learned potential, and not DFT, 2 runs (153 atoms): 7 to 8 s each on one shared H100.", "r²SCAN relaxation and single point, in our DFT code, 5 runs (152 to 153 atoms): 194 to 264 s each on 8 vCPUs (AMD EPYC, AMD EPYC 9755).", "single points in HSE06, DD-PBE0, HISS, with the search for lower states, in our DFT code, 2 runs (153 atoms): 820 to 981 s each on 16 vCPUs (AMD EPYC, AMD EPYC 9755).", "HSE06 relaxation and single point, in our DFT code (153 atoms): 508 s on 16 vCPUs (AMD EPYC).", "r²SCAN force constants by finite differences, in our DFT code, 3 runs (153 atoms): 207 to 514 s each on 8 vCPUs (AMD EPYC 9755).", "HSE06 relaxation and single point, in our DFT code, 3 runs (152 to 153 atoms): 23 to 45 s each on one H100.", "the molecule H₂ in each method, in our DFT code (2 atoms): 237 s on 8 vCPUs (Intel Xeon).", "single points in HSE06, DD-PBE0, HISS, with the search for lower states, in our DFT code, 2 runs (152 to 153 atoms): 40 to 67 s each on one H100.", "single points in r²SCAN, HSE06, DD-PBE0, HISS, with the search for lower states, in our DFT code (152 atoms): 102 s on one H100.", "single points in HSE06, with the search for lower states, in our DFT code (152 atoms): 38 s on one H100."]}